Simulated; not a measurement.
{"formula": "ZnSeO3", "space_group": "Pbca", "property": "relaxed structure and ground state", "method": {"name": "B3LYP", "program": "dft", "in_general": "The crystal is relaxed with density functional theory in a plane-wave PAW code, using B3LYP, a hybrid functional that was fitted to molecules, with a fifth of exact exchange, with spin. DFT starts from a learned potential's guess (PET-MAD or PET-OMat) where that lies near the starting structure, and from the starting structure too where the guess goes far. A few collinear magnetic orders are tried wherever a moment survives, and the relaxation keeps the starting symmetry unless such an order lowers it. All this is at 0 K, for perfectly ordered crystals, without zero-point energy, spin–orbit coupling, a Hubbard U or long-range dispersion forces. Here r²SCAN relaxes each crystal first and searches its magnetic orders. B3LYP then relaxes it again on a coarser k-mesh, and its energy is corrected to the usual mesh by the change that r²SCAN shows between the two. In HSE06, where we tested it, that leaves an error of about 2 meV per atom in an insulator, and up to 20 in a metal. Where both functionals give a crystal no moments and a gap of over 0.15 eV, and r²SCAN shows that the coarser mesh displaces its structure, that is corrected in the same way."}, "structure": {"cell": {"a": 6.562, "b": 11.866, "c": 7.604}, "sites": [["Zn", "8c", 0.1195, 0.096, 0.1052], ["Se", "8c", 0.1151, 0.1401, 0.5325], ["O", "8c", 0.0006, 0.5951, 0.1576], ["O", "8c", 0.1619, 0.5631, 0.5226], ["O", "8c", 0.2035, 0.2309, 0.9739]], "relaxed_in": "B3LYP", "starting_structure": "a measured one from the Crystallography Open Database", "before_relaxation": {"space_group": "Pbca", "cell": {"a": 6.225, "b": 11.976, "c": 7.188}, "sites": [["Zn", "8c", 0.1352, 0.0957, 0.1074], ["Se", "8c", 0.1118, 0.1425, 0.5445], ["O", "8c", 0.0154, 0.5932, 0.1518], ["O", "8c", 0.1602, 0.5655, 0.5311], ["O", "8c", 0.202, 0.234, 0.9657]]}}, "values": {"volume_Å3_per_atom": 14.8, "density_g_per_cm3": 4.32, "formation_energy_eV_per_atom": -1.154, "band_gap_eV": 5.97, "least_direct_gap_eV": 5.97, "magnetic_order": "none"}, "measured": ["Measured at an unlisted temperature: a = 6.225 Å, b = 11.976 Å and c = 7.188 Å (Bensch and Günter, Zeitschrift für Kristallographie 174, 291, 1986; COD 9017370). The relaxed volume is 10.5% larger. In the measured cell, the relaxed fractional coordinates put every atom within 0.11 Å of its measured place."], "notes_on_the_results": {"notes": ["Relaxed ZnSeO₃: space group Pbca, 40 atoms in the primitive cell, 14.80 Å³ per atom, 4.32 g/cm³", "Neighbours: Zn has 5 O (4 at 1.97 to 2.12 and 1 at 2.52 Å). Se has 3 O (1 at 1.70, 1 at 1.72 and 1 at 1.73 Å) [SeO₃ trigonal pyramid]. O1 has 1 Se at 1.72 Å and 2 Zn at 1.97 and 2.52 Å. O2 has 1 Se at 1.73 Å and 2 Zn at 2.01 and 2.12 Å. O3 has 1 Se at 1.70 Å and 1 Zn at 1.97 Å (Se–O–Zn 120°). The shortest Zn–Zn distance is 3.20 Å.", "Formation energy: −1.154 eV per atom, from hcp Zn (space group P6_3/mmc), trigonal Se (space group P3_121) and O₂ molecules.", "Magnetism: no moments.", "r²SCAN had relaxed the crystal to 13.51 Å³ per atom.", "Band gap (B3LYP): 5.97 eV, direct, at a point near k = (0, 0, 0.25). On this structure r²SCAN's gap is 4.57 eV, and direct. Here k is in the reciprocal axes of the conventional cell."]}, "run_times": {"this_calculation": ["The learned potential PET-MAD, first guess at the structure, which DFT may not use (40 atoms): 11 s on 4 vCPUs (Intel Xeon).", "r²SCAN single point, 3 runs (40 atoms): from 11 s (72 k-points) to 16 s (18 k-points, spin-polarised) on 16 vCPUs (AMD EPYC), summing to 42 s.", "r²SCAN single point (40 atoms, 8 k-points): 19 s on 4 vCPUs (Intel Xeon).", "r²SCAN relaxation (40 atoms, 18 k-points, 6 steps): 17 s on 16 vCPUs (AMD EPYC).", "B3LYP relaxation (40 atoms, 8 k-points, 8 steps): 3.9 min on 16 vCPUs (Intel Xeon).", "r²SCAN single point with band energies, 2 runs (40 atoms, 18 k-points): 18 s (bands at 9 k-points) and 29 s (bands at 42 k-points) on 16 vCPUs.", "B3LYP single point with band energies (40 atoms, 12 k-points, bands at 4 k-points): 63 s on 16 vCPUs (AMD EPYC).", "Together these used 1.8 vCPU-hours."]}}